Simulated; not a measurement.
{"formula": "La4AlGe", "space_group": "F-43m", "property": "magnetic ground state among collinear orders", "method": {"name": "r²SCAN", "program": "dft", "known_error": "On metals with no moment on V to Ni or in an f shell in our tests, it told rightly whether a magnet has a net moment or is an antiferromagnet in 4 of 7, gave moments to 7 of 18 that have no magnetic order, and made weak magnets' moments several times too large. Its competing phases and elements may have used any of our builds. Put on one zero, their energies agreed within 0.13 meV per atom in nine of ten, but about one magnetic run in fifty ended in another state."}, "notes": ["The moments are spins alone, and a site's is that within a sphere whose radius is about 0.4 of its atom's shortest bond.", "A label such as La1 counts that element's sites, in the structure's order.", "The polarisation is averaged over about 0.1 eV."], "caution": "Some of these results are doubtful; see the notes after them.", "structure": {"cell": {"a": 14.482}, "sites": [["La", "16e", 0.1088, 0.1088, 0.1088], ["La", "24f", 0.314, 0, 0], ["La", "24g", 0.5524, 0.25, 0.25], ["Al", "16e", 0.3247, 0.3247, 0.3247], ["Ge", "16e", 0.8935, 0.8935, 0.8935]], "relaxed_in": "r²SCAN", "starting_structure": "a calculated one from the Alexandria database"}, "values": {"magnetic_order": "ferromagnetic", "kind_of_order_is_decided_in_this_method": false, "net_moment_μB_per_formula_unit": 1.79, "magnetisation_T": 0.11, "site_moments_μB": {"La1": 0.18, "La2": 0.33, "La3": 0.11}, "spin_polarisation_at_fermi_level_percent": 17, "list_of_orders": [{"order": "parallel spins", "energy_meV_per_magnetic_atom": -0.3}, {"order": "spins opposed in none of the La2–La2 pairs at 3.81 Å, none at 5.39 Å and half at 6.43 Å (0.3 μB on only 3/5 of the La)", "energy_meV_per_magnetic_atom": 4.2}, {"order": "spins opposed in all of the La2–La2 pairs at 5.39 Å (0.3 μB on only 1/5 of the La)", "energy_meV_per_magnetic_atom": 7.8}, {"order": "spins opposed in 2/3 of the La2–La2 pairs at 3.81 Å, none at 5.39 Å and none at 6.43 Å", "energy_meV_per_magnetic_atom": 12.0}]}, "ground_state": {"method": "r²SCAN", "program": "dft", "energy_above_hull_meV_per_atom": 100}, "notes_on_the_results": {"notes": ["By their coarse meshes of k-points, the list's energies can be several meV off.", "The magnetic order is undecided, since the lowest states are too close to rank with confidence. One of them has opposed spins and no net moment, and the values are for another. DFT often gives a metal weak moments that the real one lacks, so this one's may not be real.", "This is the lowest state found from ten collinear starts. The list's distances and energies, per magnetic atom, are from rougher runs with fewer k-points, on the structure relaxed from parallel spins. With the full k-points, and relaxed only where that promised a gain, the best other state lies 2.4 meV per magnetic atom higher. The list leaves out the state without moments, which lies at +23. The atoms that count as magnetic here are 5/8 of the La."]}}